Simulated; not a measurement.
{"series": "CH3OH* + F* → CH3O* + HF* on Ru(0001)", "what_changes": "the layer that covers the face", "about": "These values are gathered from the members' own records, and the series may have further members that aren't given here. A pair of members is compared in the methods that have both. The methods disagree on it if two put it in opposite orders, each by more than any stated margin, and it's otherwise too close to tell if one is within that margin. Signs are counted likewise. A percentage is null where the mean size is within the margin. Agreement between methods doesn't show that they're right.", "quantities": [{"quantity": "the top above the reactants, in eV", "methods_and_checks": ["Plane-wave PAW DFT. rev-vdW-DF2 made the structures and vibrations, from starts that learned potentials proposed, and r²SCAN+rVV10, optB88-vdW and RPBE are single points on those structures. optB88-vdW is close kin to rev-vdW-DF2, so their agreement shows little. RPBE has no dispersion, so it binds large fragments too weakly, to the slab and to each other. A star marks what is adsorbed. Energies are electronic, with no zero-point energy unless they say so. PET-MAD ran with D3 dispersion. A covered cell keeps its whole layer, and no barrier to getting through that is counted. Against 15 barriers of small molecules on Ru, Rh, Ir and NiAl, derived from measurements (three are those of functionals that match molecular beams, one of them RPBE), the mean absolute error was 0.41 eV (46% of the mean size) in rev-vdW-DF2, 0.50 (55%) in r²SCAN+rVV10, 0.35 (39%) in optB88-vdW and 0.16 (18%) in RPBE. On average rev-vdW-DF2 put the 7 from the gas 0.56 eV (77%) too low, the 5 splittings on the surface 0.29 eV (31%) too low and the 3 recombinations 0.28 eV (22%) too high. In rev-vdW-DF2, 29 differences between them of over 0.2 eV (0.87 on average) were 58% off, and 86% had the right sign. So rev-vdW-DF2 missed our pass mark (0.2 eV and 25%, with differences under 50% off and 85% right in sign). RPBE met it. Trends between faces are barely tested. No measured case had a halogen, a precursor or a large ligand, or was on Mo or a silicide. That check is of clean faces. Among spectators only two values were checked, water's binding among O on Ru and CO's barrier to burning among O on Rh (with 0.44 of a layer, against the measured 0.5), and the mean absolute error was 0.18 eV (20% of the mean size) in rev-vdW-DF2, 0.33 (37%) in r²SCAN+rVV10, 0.18 (21%) in optB88-vdW and 0.27 (30%) in RPBE. These are too few for a pass."], "members": [{"member": "none", "rev-vdW-DF2": 0.19, "r²SCAN+rVV10": 0.25, "optB88-vdW": 0.22, "RPBE": 0.23}, {"member": "F*, 12 in the cell, or 11.8 a nm²", "note": "On the lowest proposed path DFT couldn't converge this step's saddle, so the barrier is only an estimate, which may be too high or too low. Its own record lists doubts.", "rev-vdW-DF2": 0.99, "r²SCAN+rVV10": 0.67, "optB88-vdW": 0.98, "RPBE": 1.28}], "agreement": {"margin": 0.05, "all methods but RPBE": {"on_each_member's_sign": {"agree": 2, "disagree": 0}, "on_each_pair's_order": {"agree": 1, "disagree": 0}}, "all methods": {"on_each_member's_sign": {"agree": 2, "disagree": 0}, "on_each_pair's_order": {"agree": 1, "disagree": 0}}, "r²SCAN+rVV10 against rev-vdW-DF2": {"on_each_member's_sign": {"agree": 2, "disagree": 0}, "on_each_pair's_order": {"agree": 1, "disagree": 0}, "mean_difference": -0.13, "mean_absolute_difference_as_percent_of_the_mean_size": 32.2, "mean_absolute_difference_in_changes_between_members_as_percent_of_their_mean_size": 47.5}, "optB88-vdW against rev-vdW-DF2": {"on_each_member's_sign": {"agree": 2, "disagree": 0}, "on_each_pair's_order": {"agree": 1, "disagree": 0}, "mean_difference": 0.01, "mean_absolute_difference_as_percent_of_the_mean_size": 3.4, "mean_absolute_difference_in_changes_between_members_as_percent_of_their_mean_size": 5.0}, "RPBE against rev-vdW-DF2": {"on_each_member's_sign": {"agree": 2, "disagree": 0}, "on_each_pair's_order": {"agree": 1, "disagree": 0}, "mean_difference": 0.165, "mean_absolute_difference_as_percent_of_the_mean_size": 28.0, "mean_absolute_difference_in_changes_between_members_as_percent_of_their_mean_size": 31.2}}}]}